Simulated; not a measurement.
{"formula": "Rb2MgTlSb2", "space_group": "Ibam", "property": "Bader charges", "method": {"name": "r²SCAN+rVV10, with Bader's analysis of the density", "program": "our DFT code", "known_error": "In our tests on over 100 crystals, our DFT code's and VASP's mean charges of an element differed by 0.01 e in the median, and by about 0.3 e at most, in perchlorates, where our DFT code's match a calculation with all the electrons."}, "notes": ["A Bader charge is not an oxidation state: in a salt it's usually smaller, and in an alloy it also counts how the atoms share the space.", "Our own script averages the atoms' charges, and gives any maximum of the density on a bond between two like atoms of a non-metal or metalloid to those atoms.", "Electrons between the atoms, as in an electride, count as an atom's unless the density has a maximum there.", "The values leave out spin–orbit coupling."], "values": {"mean_charges_e": {"Rb": 0.74, "Mg": 1.5, "Tl": 0.03, "Sb": -1.5}, "mean_basin_volumes_Å3": {"Rb": 31.9, "Mg": 8.4, "Tl": 30.3, "Sb": 55.7}}, "structure": {"cell": {"a": 7.196, "b": 16.639, "c": 7.157}, "sites": [["Rb", "8j", 0.2298, 0.3286, 0], ["Mg", "4a", 0, 0, 0.25], ["Tl", "4b", 0.5, 0, 0.25], ["Sb", "8j", 0.2251, 0.1002, 0]], "relaxed_in": "r²SCAN+rVV10", "starting_structure": "a calculated one from the Alexandria database"}, "ground_state": {"method": "r²SCAN+rVV10", "program": "our DFT code", "energy_above_hull_meV_per_atom": 30, "magnetic_order": "none"}, "run_times": {"this_property": ["Our DFT code, r²SCAN+rVV10 single point with Bader charges (12 atoms, 200 k-points): 23 s on 16 vCPUs (Intel Xeon)."]}}